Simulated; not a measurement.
{"formula": "HgZn2Te3", "space_group": "Cc", "property": "point defect", "of": {"defect": "Fe on Zn's site", "site": ["Zn", "4a", 0.0018, 0.417, 0.0013]}, "method": {"name": "HSE06 supercell at one k-point, with the atoms held where r²SCAN+rVV10 left them after a search in PBEsol, and corrected for its size", "program": "VASP 6.6.1, with our DFT code for the band gap and the permittivities, and pydefect 0.10.1 for the correction", "known_error": "Twelve levels of V to Ni in five semiconductors, none an oxide or halide, lay 0.2 eV too near the valence band on average and up to 0.75."}, "notes": ["Charges from +2 to −2 were calculated, in a supercell of 48 atoms whose images lie 11.6 Å apart. There, at one mean-value k-point, away from Γ, VASP relaxed 26 defect structures with PBEsol, and then, with r²SCAN+rVV10, the best at each charge that the defect held. A relaxation stops, often at its first step in the second functional, once it is predicted to gain under 4 meV more in the first or 8 meV in the second, and that gain is counted. One that runs out of steps may have up to 50 meV left. The size correction (after Kumagai and Oba) uses a static permittivity of 13.3 to 13.6 by axis. Of two sites it is on the one that is lowest at a charge of 0, by 0.00 eV in PBEsol. Its other charges were started only there, and on another site its levels may differ.", "Where Fe has a partly filled d or f shell, its levels are less sure, since its structures and spins come from semilocal functionals, and a hybrid too can misplace such a shell.", "An electron that might trap itself beside it wasn't sought. Only the nearest neighbours are listed, so longer bonds may be left out.", "The remaining notes are on the crystal's structure and ground state.", "Without spin–orbit coupling, a narrow gap in r²SCAN+rVV10 of a compound of Sb, Te, Hg or Tl can be too wide as well as too narrow.", "With spin–orbit coupling a gap in r²SCAN+rVV10 is usually too narrow, so it needn't be nearer the real one than the gap without."], "structure": {"cell": {"a": 7.609, "b": 13.22, "c": 7.603, "beta": 109.23}, "sites": [["Hg", "4a", 0, 0.0868, 0], ["Zn", "4a", 0.0021, 0.2538, 0.5027], ["Zn", "4a", 0.0018, 0.417, 0.0013], ["Te", "4a", 0.1088, 0.418, 0.3689], ["Te", "4a", 0.1344, 0.2604, 0.871], ["Te", "4a", 0.1372, 0.0925, 0.3911]], "relaxed_in": "r²SCAN+rVV10", "starting_structure": "a calculated one from the Alexandria database"}, "values": {"host_band_gap_eV": 1.44, "stable_charges": [0], "transition_levels": []}, "ground_state": {"method": "r²SCAN+rVV10", "program": "our DFT code", "energy_above_hull_meV_per_atom": 4, "magnetic_order": "none"}, "notes_on_the_results": {"notes": ["VASP then ran HSE06 on four of the defect's structures and on the perfect cell, with the atoms held. Those are the states that were stable in r²SCAN or might become so, with any other spin that lay lowest in PBEsol but that neither of the two could hold, and the hybrid hasn't tested any other charge. The valence-band top is the perfect cell's highest level, moved by r²SCAN's step from its k-point to the true top, and the gap of 1.4 eV is HSE06's by our DFT code. These values leave out spin–orbit coupling, which narrows the ground state's gap by 0.26 eV.", "The defect is neutral at every Fermi level, with no level found in the gap. No positive state was found to be stable in the gap (though the crossing (+1/0) lies only 0.15 eV inside the valence band). No negative state was found to be stable in the gap (though the crossing (0/−1) lies only 0.17 eV inside the conduction band).", "Counting from the valence-band top, the study from r²SCAN+rVV10's energies, in the same gap, has (+1/0) at 0.31 eV; (0/−1) at 1.27 eV.", "At a charge of 0, with four unpaired electrons and 96% of the atoms' spin on one Fe, it has 4 Te at 2.61 to 2.64 Å, where Zn had 4 Te at 2.64 Å.", "In HSE06 some of the charge is in a band at a charge of +2, so that state is left out."]}, "run_times": {"this_property": ["Our DFT code, r²SCAN single point, 2 runs (12 atoms): 9 s (3×3×3 k-mesh) and 48 s (5×5×5 k-mesh) on 4 vCPUs.", "Our DFT code, r²SCAN single point with band energies (12 atoms, 4×4×4 k-mesh, bands at 94 k-points): 43 s on 4 vCPUs (Intel Xeon 6975P-C).", "Our DFT code, r²SCAN single point with band energies (12 atoms, 4×4×4 k-mesh, bands at 5 k-points): 3 s on one H100 GPU.", "Our DFT code, HSE06 single point (12 atoms, 36 k-points): 3.5 min on 16 vCPUs (Intel Xeon).", "Our DFT code, r²SCAN single point with band energies (12 atoms, 4×4×4 k-mesh, bands at 4 k-points): 14 s on 4 vCPUs (AMD EPYC 9R45).", "Our DFT code, r²SCAN DFPT Γ-point phonons, permittivity and Born charges with their ground state (12 atoms, 4×4×4 k-mesh, further k-points of its own for the field's response): 18 min on 4 vCPUs (Intel Xeon 6975P-C).", "pydefect, finite-size charge corrections, 28 runs: 2 to 3 s each on 4 vCPUs, summing to 64 s.", "Its runs, timed or not, include those on the perfect crystal, and the semilocal search for the defect's structures."]}}